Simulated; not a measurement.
{"formula": "BaAgAuSnSe4", "space_group": "C2", "property": "dielectric response", "method": {"name": "r²SCAN perturbation theory for the field, and r²SCAN+rVV10 finite displacements for the vibrations, at 0 K", "program": "dft", "known_error": "In our tests against measurements, in r²SCAN, electronic permittivities over 5, in transition metals' compounds, were typically 16% too high (12 crystals), and static ones under 20 in those compounds were 13% off (10, mostly measured at room temperature)."}, "notes": ["In our tests on crystals that have gaps under 1.5 eV and no Pb or Bi, the electronic permittivity was up to 40% off.", "The indices and the reflectance, at normal incidence, hold well below the gap and above the vibrations, and the polarisability is by Clausius and Mossotti's relation. A single permittivity is a mean over directions, and the single index and the reflectance follow from the mean electronic permittivity. The principal indices are listed lowest first, and the birefringence is their spread.", "Tensors have x along a and y in the plane of a and b, and a Born tensor is that of the atom at its site's listed position, with a row for each direction of the field. An element's sites are numbered in the structure's order.", "The listed frequencies are harmonic, at Γ and transverse, with each degenerate set given once. Stability away from Γ wasn't calculated.", "The static permittivity is for a cell that keeps its shape, so it leaves out any part from a piezoelectric strain.", "The values leave out spin–orbit coupling.", "The remaining notes are on the crystal's structure and ground state.", "r²SCAN+rVV10 puts Cu's and Ag's filled d levels too high, so such a compound's gap is typically 0.6 to 1.1 eV too narrow, and can close."], "caution": "Some of these results are doubtful; see the notes after them.", "values": {"static_permittivity": 12.4, "electronic_permittivity": 7.37, "ionic_permittivity": 5.03, "refractive_index": 2.71, "principal_refractive_indices": [2.521, 2.707, 2.903], "birefringence": 0.381, "reflectance_below_the_gap": 0.213, "electronic_polarisability_Å3_per_formula_unit": 36.8, "static_permittivity_tensor": [[13.5, 0, 0.6], [0, 9.84, 0], [0.6, 0, 13.9]], "electronic_permittivity_tensor": [[7.82, 0, -0.55], [0, 6.36, 0], [-0.55, 0, 7.94]], "born_charges_e": [{"site": "Ag", "mean": 1.02, "tensor": [[1.12, 0, -0.14], [0, 0.75, 0], [-0.02, 0, 1.2]]}, {"site": "Ba", "mean": 2.86, "tensor": [[2.82, 0, 0.4], [0, 3.15, 0], [0.41, 0, 2.6]]}, {"site": "Au", "mean": 0.58, "tensor": [[1.11, 0, -0.1], [0, -0.14, 0], [-0.06, 0, 0.77]]}, {"site": "Sn", "mean": 2.93, "tensor": [[2.85, 0, -0.77], [0, 3.06, 0], [-0.43, 0, 2.9]]}, {"site": "Se1", "mean": -1.75, "tensor": [[-1.52, -0.01, 0.28], [0.19, -1.53, -0.04], [-0.15, 0.21, -2.2]]}, {"site": "Se2", "mean": -1.95, "tensor": [[-2.44, -0.23, 0.03], [-0.03, -1.88, -0.17], [0.2, 0.01, -1.54]]}], "infrared_active_frequencies_cm-1": [32, 35, 42, 48, 58, 63, 83, 89, 92, 94, 103, 111, 126, 139, 181, 189, 199, 213, 225, 235, 238], "permittivity_that_each_adds": [0.14, 0.84, 0.45, 0.0, 0.64, 0.01, 0.22, 0.03, 0.37, 0.2, 0.03, 0.5, 0.65, 0.07, 0.02, 0.0, 0.22, 0.18, 0.18, 0.14, 0.16], "other_optical_frequencies_cm-1": [], "highest_polar_longitudinal_frequency_cm-1": 248}, "structure": {"cell": {"a": 10.157, "b": 8.412, "c": 7.007, "beta": 130.7}, "sites": [["Ag", "2a", 0, 0, 0], ["Ba", "2b", 0, 0.3293, 0.5], ["Au", "2a", 0, 0.6582, 0], ["Sn", "2b", 0, 0.8307, 0.5], ["Se", "4c", 0.189, 0.6562, 0.896], ["Se", "4c", 0.1906, 0.0087, 0.4785]], "relaxed_in": "r²SCAN+rVV10", "starting_structure": "a calculated one from the Open Quantum Materials Database"}, "ground_state": {"method": "r²SCAN+rVV10", "program": "dft", "energy_above_hull_meV_per_atom": 13, "magnetic_order": "none"}, "notes_on_the_results": {"notes": ["The least direct gap is only 0.57 eV in r²SCAN+rVV10, whose gaps are usually too narrow, so the electronic permittivity and the figures that grow with it may be too large. In our tests r²SCAN's ε∞ was 7% above measurement in GaAs, but 29% in Cu₂O, whose band edge has d states.", "Of the 5.03 that the ions add to the mean permittivity, 0.84 comes from the vibration at 35 cm⁻¹ (kinetic energy 54% Ba, 26% Se and 12% Au), 0.65 from that at 126 cm⁻¹ (71% Se and 21% Ba) and 0.64 from that at 58 cm⁻¹ (33% Au, 26% Se, 20% Sn and 14% Ba). The lowest vibration that adds 0.1 or more is at 32 cm⁻¹ (36% Ba, 30% Se, 20% Au and 10% Ag), and adds 0.14. The polar vibrations' mean frequency, weighted by what each adds and taken over inverse squares, is 59 cm⁻¹.", "The lowest optical vibration's kinetic energy is 36% Ba, 30% Se, 20% Au and 10% Ag, and the highest one's 60% Se and 38% Sn."]}, "run_times": {"this_property": ["r²SCAN+rVV10 finite-difference Γ-point phonons with their ground state (8 atoms, 180 k-points): 3.0 min on 16 vCPUs (AMD EPYC).", "r²SCAN DFPT permittivity and Born charges with their ground state (8 atoms, 180 k-points, further k-points of its own for the field's response): 2.0 min on 16 vCPUs (AMD EPYC).", "Together these used 80 vCPU-minutes."]}}